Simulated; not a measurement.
{"formula": "Y6AgTe3Se2", "space_group": "C2/m", "property": "optical response and colour of a metal", "method": {"name": "r²SCAN+rVV10", "program": "dft", "known_error": "In our tests on 21 metals, its reflectance near 633 nm missed the measured one by 4 percentage points in the median, but by 19 to 28 in copper, TiN and AuAl₂, and in an earlier test by 38 in VN."}, "notes": ["The spectrum is that of independent particles, without local fields or spin–orbit coupling. The free electrons' damping isn't calculated, but taken as 0.1 eV. The transitions between bands are smeared by 0.1 eV, and their lifetimes, which would smooth peaks and dips, are left out.", "A reflectance is a flat surface's at normal incidence, and the colour is that of its mirror reflection in daylight. They and ε are means over polarisations. The film is free-standing and has that mean ε, and the sunlight is AM1.5G. The sphere is far smaller than the wavelength, and a value for a range is a mean over photon energy. The dip is the lowest clear local minimum from 390 to 750 nm, and its place is only rough.", "The lowest plasmon is taken as the first energy at which ε₁ rises through zero with an ε₂ under 2, or under 5 if that zero is sharp. The strongest peak of energy loss can lie far higher. Over 8 eV ε₁ often grazes zero, so the plasmon can be many eV wide, and another zero could have counted. Its energy hasn't been tested against measurement."], "values": {"unscreened_plasma_energy_of_free_electrons_eV": 2.43, "least_unscreened_plasma_energy_over_polarisations_eV": 2.34, "polarisation_of_plasmon_and_onset": "none, as they are those of the mean ε", "lowest_plasmon_eV": 15.44, "interband_onset_eV": null, "reflectance_percent": {"450 nm": 23, "550 nm": 33, "633 nm": 41, "650 nm": 43}, "permittivity_at_633_nm": {"ε1": -1.1, "ε2": 7.2}, "dip_in_reflectance": {"wavelength_nm": 420, "reflectance_percent": 21}, "interband_ε2": {"0.5 eV": 35, "0.75 eV": 35, "1 eV": 30, "1.25 eV": 19, "1.5 eV": 12, "2 eV": 7.0, "3 eV": 4.3, "5 eV": 7.9}, "plasmonic_quality_−ε1/ε2_at_633_nm": 0.15, "colour_CIELAB": {"L*": 64, "a*": 4, "b*": 15, "C*": 16}, "sunlight_absorbed_by_an_opaque_piece_percent": 54, "daylight_through_a_10_nm_film_percent": 55, "width_of_hyperbolic_range_eV": 0.0, "absorption_of_a_small_sphere_in_water_um2_per_um3": {"400 to 700 nm": 25, "700 to 1350 nm": 9.9}, "mean_interband_ε2_from_800_to_2500_nm": 26}, "structure": {"cell": {"a": 7.303, "b": 12.639, "c": 7.384, "beta": 109.25}, "sites": [["Ag", "2a", 0, 0, 0], ["Y", "4i", 0.2541, 0, 0.7726], ["Y", "8j", 0.2394, 0.1649, 0.2255], ["Te", "2d", 0, 0.5, 0.5], ["Te", "4h", 0, 0.1698, 0.5], ["Se", "4g", 0, 0.3345, 0]], "relaxed_in": "r²SCAN+rVV10", "starting_structure": "a calculated one from the Alexandria database"}, "ground_state": {"method": "r²SCAN+rVV10", "program": "dft", "energy_above_hull_meV_per_atom": 24, "magnetic_order": "none"}, "notes_on_the_results": {"notes": ["The free electrons' plasma energy is 2.43 eV (2.5 at 39° from c, 2.4 at 20° from a and 2.3 along b). The mean ε₁ first rises through zero at 0.45 eV, but with an ε₂ of 41 that is too damped to count as a plasmon. The lowest zero that is sharp, or has little loss, is the plasmon at 15.44 eV.", "Up to 8 eV, the mean ε₂ of the transitions between bands has a local peak of 8.4 at 5.6 eV. It is already over 1 at 0.3 eV, the lowest energy that is looked at, so no onset is given. A clear window, in which it stays under 1 just above the plasmon, is looked for only where the plasmon lies under 5 eV.", "Between 0.5 and 5 eV, a small sphere of it in water absorbs with its most prominent peak at 2.32 eV, where its cross-section for each volume is 29 μm² per μm³ and ε is 0.19 + 5.5i for the polarisation that absorbs most. By 5 eV that cross-section has risen further, to 37. The sphere's plasmon needs ε₁ near −3.5 and a small ε₂.", "From 0.79 eV to 1.06 eV, ε₁ is negative for one polarisation and positive for another, and that is the widest of several such stretches. But to count as hyperbolic it has to be larger in size than ε₂ in both, and no such range is 0.05 eV wide. Within that stretch it comes nearest at 0.96 eV, where ε is −5.5 + 34i along b and 4.3 + 29i at 24° from c."]}, "run_times": {"this_property": ["r²SCAN+rVV10 single point with independent-particle optics (12 atoms, 192 k-points, 203 bands, k·p interpolation between the k-points): 72 s on 16 vCPUs (AMD EPYC)."]}}